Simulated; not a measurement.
{"formula": "K3Cu3P2", "space_group": "R-3m", "property": "lattice thermal conductivity", "of": {"temperature_K": 600}, "method": {"name": "the phonons' Boltzmann equation with three-phonon, four-phonon and isotope scattering, and wave-like tunnelling between branches, on forces from r²SCAN", "program": "The DFT code, phono3py 4.13 and FourPhonon 1.3, with our own scripts for the force constants", "known_error": "In our tests near 300 K, some in PBEsol, crystals that were too anharmonic for this method or had imaginary modes came out at 0.3 to 4 times the measured value."}, "notes": ["An element's sites are numbered in the order in which the structure lists them.", "Wavevectors q are in the reciprocal axes of the conventional cell.", "The remaining notes are on the crystal's structure and ground state.", "The gap in r²SCAN is typically 20 to 30% too narrow, by our tests."], "caution": "Some of these results are doubtful; see the notes after them.", "structure": {"cell": {"a": 5.674, "c": 19.913}, "sites": [["K", "3a", 0, 0, 0], ["K", "6c", 0, 0, 0.4084], ["Cu", "9d", 0.5, 0, 0.5], ["P", "6c", 0, 0, 0.243]], "relaxed_in": "r²SCAN", "starting_structure": "a measured one from the Crystallography Open Database"}, "values": {"conductivity_W_per_m_K": null}, "ground_state": {"method": "r²SCAN", "program": "dft", "energy_above_hull_meV_per_atom": 0, "magnetic_order": "none"}, "notes_on_the_results": {"notes": ["The conductivity isn't settled, since in displacements as large as thermal motion's at 600 K the cubic forces are 35.4% of the harmonic ones, and we trust force constants of the lattice at rest only up to 30%. The fitted force constants give no imaginary phonon.", "Its phonons' widths are on average 11.1% of their frequencies, where we trust this perturbation theory only up to 8%. Without four-phonon scattering, whose calculated rates are unsure once they are so high, the mean width would be 4.0%. The solution itself came to 0.62 W/(m K), as a mean over directions. That and the figures below may be far off, and count as no values. In our tests, crystals that were too anharmonic mostly came out at 0.4 to 0.9 times their measured conductivities, but CuI at 4 times. The force constants were fitted to the forces in 108 randomly displaced supercells, with Born charges found by perturbation theory with r²SCAN.", "By direction, the solution came to 0.64 W/(m K) in the plane of a and b, and 0.58 along c.", "The heat capacity is 1.76 MJ/(m³ K). In displacements as large as classical thermal motion's, the cubic forces are 35% of the harmonic ones. The strongest bonds set that figure, which says little of a loosely held atom. Over all the modes, most of which carry little heat, the phonons' widths are on average 11.1% of their frequencies, and would be 4.0% without four-phonon scattering. Four-phonon collisions make 35% of the scattering of those that carry the heat.", "Half of the heat is carried by phonons below 37 cm⁻¹, and nine tenths below 116, in a spectrum that reaches 384 and whose widest gap runs from 155 to 261. Half is carried by free paths of over 5.0 nm, in modes that hold 0.88% of the heat capacity. Half is carried by phonons that are faster than 2.4 km/s, and half by those that live longer than 2.3 ps. These medians follow whichever modes still carry the heat, so more scattering can raise them.", "By frequency, in steps of 50 cm⁻¹ from zero, the shares of the heat are 68, 16, 10, 0, 0 and 2%, with 3% above 300. By branch, counted from the lowest at each wavevector, the first 6 carry 24, 30, 24, 2, 2 and 1%, and the other 18 together 18%.", "These are the 8 modes with the largest shares of the heat on this mesh of 1,521 wavevectors, each with its number of equivalent wavevectors, its frequency, speed and lifetime, and their joint share: branch 3 at q = (1/13, 0, 0), ×6, 21 cm⁻¹, 4.2 km/s, 8.4 ps, 5.3%; branch 2 at q = (1/13, 0, 0), ×6, 12 cm⁻¹, 2.7 km/s, 17 ps, 4.4%; branch 3 at q = (0, 1/13, 1/3), ×6, 33 cm⁻¹, 4.0 km/s, 4.8 ps, 2.6%; branch 1 at q = (1/13, 0, 0), ×6, 11 cm⁻¹, 2.5 km/s, 10 ps, 2.5%; branch 2 at q = (1/13, 0, 1/3), ×6, 22 cm⁻¹, 2.7 km/s, 8.9 ps, 2.3%; branch 3 at q = (1/13, 0, 1/3), ×6, 28 cm⁻¹, 3.7 km/s, 4.5 ps, 2.1%; branch 3 at q = (1/13, 1/13, 1/3), ×12, 42 cm⁻¹, 3.6 km/s, 2.7 ps, 1.9%; branch 1 at q = (1/13, 1/13, 1/3), ×12, 21 cm⁻¹, 2.8 km/s, 3.9 ps, 1.7%. The modes nearest Γ also stand for the longer waves that the mesh misses, so their shares, and those of the lowest frequencies, depend on the mesh. The four-phonon rates are sampled at random, so the lifetime and share of a mode that is scattered mostly that way can be far off.", "It would be 56% higher without four-phonon scattering, the same with one isotope of each element, and 1% higher by relaxation times. Tunnelling between modes gives 33% of it, or 0.21 W/(m K), which is left out of the shares of the heat above. Our own correction for the longest sound waves, which phono3py's mesh samples poorly, gives 7% of the conductivity. In grains of 100 nm, whose walls scatter every phonon, it is 0.58 W/(m K), or 94% as much. That includes 0.21 W/(m K) of tunnelling, which was calculated again with the walls' scattering added to the modes' widths. Of the heat in those grains, tunnelling aside, half is carried below 40 cm⁻¹ and nine tenths below 121, and the lowest three branches carry 75%. With tunnelling, the conductivity within such a grain is 0.60 W/(m K) along a, 0.60 along b and 0.53 along c. Tunnelling isn't calculated again for the mean values without four-phonon scattering and with one isotope of each element, but is held at 0.21 W/(m K).", "By the fitted force constants, the lowest optical mode at Γ is 79 cm⁻¹, with 69% of its kinetic energy on K (61% on K1) and 22% on Cu; and the lowest mode of the waves that double the cell, at q = (0, 0, 3/2), is 41 cm⁻¹, moving the atoms mostly perpendicular to c, with 66% of its kinetic energy on Cu, 18% on P and 16% on K (16% on K2). A mode can be low because its atoms are heavy, so these shares needn't show which atom is held most loosely.", "At 600 K its phonons are strongly damped. Heat then also shifts their frequencies, which is left out, and can change the value by a third or more.", "A separate calculation of its harmonic spectrum, by frozen waves, found no imaginary mode at its own wavevectors."]}, "run_times": {"this_property": ["Drawing of randomly displaced supercells: 1 s on 4 vCPUs (AMD EPYC).", "r²SCAN single point, 68 runs: from 6 s (40 atoms, 2×2×2 k-mesh) to 32 s (40 atoms, 3×3×3 k-mesh) on 16 vCPUs (AMD EPYC), summing to 13 min.", "r²SCAN single point, 44 runs: from 14 s (24 atoms, 9 k-points) to 30 s (24 atoms, 18 k-points) on 4 vCPUs (AMD EPYC), summing to 17 min.", "r²SCAN DFPT permittivity and Born charges with their ground state (8 atoms, 108 k-points, further k-points of its own for the field's response): 20 s on 16 vCPUs (AMD EPYC).", "phono3py and FourPhonon, phonon Boltzmann transport with three-phonon scattering and randomly sampled four-phonon processes, after a fit of force constants to given forces (8 atoms, 1,521 three-phonon q-points): 2.8 min on 16 vCPUs (Intel Xeon).", "Together these used 5.4 vCPU-hours."]}}